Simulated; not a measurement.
{"formula": "CoAlCr4S8", "space_group": "F-43m", "property": "refractive index and optical absorption", "method": {"name": "r²SCAN by independent particles, moved to HSE06's gap, without excitons, local fields, phonons or spin–orbit coupling", "program": "dft", "known_error": "We have no test on magnets, and in our tests on 54 other crystals with direct gaps over 1.2 eV, it missed the refractive index measured below the gap by 3% on average."}, "notes": ["In a magnet one shift for all transitions is crude, and those within an ion's own shell, which colour many such crystals, are missing. Its magnetic order, with its orbitals, has less symmetry than the given structure, and so adds to any difference between polarisations. Domains, or warmth, would average that part out.", "HSE06 can open a false gap in a magnetic chalcogenide, pnictide or intermetallic compound of V, Cr, Fe, Co or Ni that is really a metal, or make a real gap far too wide: in one of our tests three times the measured one.", "The onsets share the error of HSE06's gap. In our tests on 44 magnetic insulators of 3d metals, HSE06 missed the measured gap, mostly an edge of absorption, by 0.7 eV on average, and was usually too wide.", "The remaining notes are on the crystal's structure and ground state.", "r²SCAN's large moments can open a gap in a chalcogenide or pnictide of Fe, Co or Ni that is really a metal, as FeSe is, though a real gap may also be over twice as wide.", "r²SCAN can choose the wrong magnetic order, or give one to a crystal that really has none."], "caution": "Some of these results are doubtful; see the notes after them.", "values": {"refractive_index_at_long_wavelengths": 3.16, "electronic_permittivity": 9.97, "refractive_index_at_589_nm": 2.97, "abbe_number": null, "onset_of_direct_absorption_at_1_per_μm_eV": 1.36, "onset_above_band_gap_eV": 0.08, "onset_of_direct_absorption_at_10_per_μm_eV": 1.41, "direct_absorption_at_589_nm_per_μm": 31, "efficiency_of_an_ideal_solar_cell_0.5_μm_thick_by_direct_absorption_percent": 31.0}, "structure": {"cell": {"a": 9.939}, "sites": [["Co", "4a", 0, 0, 0], ["Al", "4c", 0.25, 0.25, 0.25], ["Cr", "16e", 0.6282, 0.6282, 0.6282], ["S", "16e", 0.382, 0.382, 0.382], ["S", "16e", 0.8673, 0.8673, 0.8673]], "relaxed_in": "r²SCAN", "starting_structure": "a guess, made by putting other elements into another crystal's structure, and relaxing or resizing it with learned potentials"}, "ground_state": {"method": "r²SCAN", "program": "dft", "energy_above_hull_meV_per_atom": 0, "magnetic_order": "antiferromagnetic"}, "notes_on_the_results": {"notes": ["Every transition is moved up by 0.55 eV, which makes the least direct gap 1.36 eV, as in HSE06. The band gap in HSE06 is 1.28 eV, and without phonons nothing is absorbed between the two.", "The transition across r²SCAN's least direct gap is weak: its Kane energy 2|p|²/m is 0.15 eV, as a mean over polarisations. The first transition at that point whose mean Kane energy is 1 eV or more lies 1.74 eV higher. But absorption is strong just above that gap, so the transition across the least direct gap doesn't describe the edge.", "Up to 8 eV, the mean ε₂, smoothed, has peaks of 8.4 at 2.0 eV, 9.3 at 4.5 eV and 7.7 at 6.1 eV.", "Light of 589 nm lies above the direct gap, so the index there is the real part of a complex one, which we haven't tested and which can change fast with the wavelength. The mean index doesn't rise from 656 nm to 486, where it is 3.94 and 2.97, so it has no Abbe number.", "Sunlight (AM1.5G) offers 36.4 mA/cm² above the band gap of 1.28 eV, of which a film 500 nm thick on a mirror, with no reflection at its front, absorbs 34.4 by direct transitions. With only the radiative loss of a perfect absorber with that gap, a film's efficiency would be 31.0%.", "The order of its spins splits polarisations that the given structure makes alike, so the spread of the onsets is unsure, and the birefringence may owe something to that order.", "The remaining notes are on the crystal's structure and ground state.", "In its magnetic order, a distortion strains the crystal by up to 0.5% and shifts atoms by up to 0.06 Å, which is averaged out in the structure that is given."]}, "run_times": {"this_property": ["HSE06 single point with band energies (28 atoms, 25 k-points, bands at 4 k-points, spin-polarised): 2.6 min on 16 vCPUs (AMD EPYC).", "r²SCAN single point with independent-particle optics, 2 runs (28 atoms, 108 k-points, spin-polarised): 53 s (1 k-point for the optics, 88 empty bands) and 44 min (148 empty bands) on 16 vCPUs (AMD EPYC).", "Together these used 13 vCPU-hours."]}}